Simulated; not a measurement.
{"formula": "CsAc2AgS4", "space_group": "Cmcm", "property": "electric field gradients and quadrupole couplings", "method": {"name": "r²SCAN+rVV10", "program": "dft", "known_error": "In our tests on 74 crystals, 83 quadrupole couplings of various elements lay typically 10% from the measured ones, and within 25% four times in five, though small ones can be far off."}, "notes": ["The gradients are for atoms at rest. Vzz is the tensor's principal value of largest size. A coupling is the size of eQVzz/h, for the isotope's tabulated quadrupole moment Q (Stone, IAEA, INDC(NDS)-0833, 2021). A site's number counts its element's sites in the structure's order.", "We haven't compared a gradient at Ac with measurement, so the known error doesn't cover it.", "The values leave out spin–orbit coupling.", "The remaining notes are on the crystal's structure and ground state.", "r²SCAN+rVV10 puts Cu's and Ag's filled d levels too high, so such a compound's gap is typically 0.6 to 1.1 eV too narrow, and can close."], "structure": {"cell": {"a": 4.377, "b": 14.776, "c": 14.928}, "sites": [["Cs", "4c", 0, 0.11, 0.25], ["Ag", "4c", 0, 0.8361, 0.25], ["Ac", "8f", 0, 0.3673, 0.062], ["S", "4a", 0, 0, 0], ["S", "4c", 0, 0.4287, 0.25], ["S", "8f", 0, 0.2602, 0.6067]], "relaxed_in": "r²SCAN+rVV10", "starting_structure": "a calculated one from the Alexandria database"}, "values": {"sites": {"Cs": {"Vzz_1e21_V_per_m2": -2.42, "asymmetry": 0.16, "isotope": "133Cs", "quadrupole_coupling_size_MHz": 0.201, "highest_NQR_line_MHz": 0.043}, "Ag": {"Vzz_1e21_V_per_m2": -3.27, "asymmetry": 0.06}, "Ac": {"Vzz_1e21_V_per_m2": 7.15, "asymmetry": 0.17}, "S1": {"Vzz_1e21_V_per_m2": 0.98, "asymmetry": 0.66, "Vzz_axis": "along a", "isotope": "33S", "quadrupole_coupling_size_MHz": 1.65, "highest_NQR_line_MHz": 0.882}, "S2": {"Vzz_1e21_V_per_m2": 6.09, "asymmetry": 0.74, "Vzz_axis": "along a", "isotope": "33S", "quadrupole_coupling_size_MHz": 10.2, "highest_NQR_line_MHz": 5.56}, "S3": {"Vzz_1e21_V_per_m2": 4.04, "asymmetry": 0.25, "Vzz_axis": "towards a neighbouring Ag", "isotope": "33S", "quadrupole_coupling_size_MHz": 6.78, "highest_NQR_line_MHz": 3.43}}}, "ground_state": {"method": "r²SCAN+rVV10", "program": "dft", "energy_above_hull_meV_per_atom": 4, "magnetic_order": "none"}, "notes_on_the_results": {"notes": ["By Löwdin's projections, S1's p orbital along the axis of Vzz holds 1.55 electrons, and the two across it 1.58 each on average; S2's p orbital along the axis of Vzz holds 1.53 electrons, and the two across it 1.60 each on average; S3's p orbital along the axis of Vzz holds 1.53 electrons, and the two across it 1.58 each on average. These counts move charge from anions to cations, so they compare only between sites with like neighbours, and to about 0.03 electron. In our tests an imbalance of under 0.2 electron followed the gradient poorly."]}, "run_times": {"this_property": ["r²SCAN+rVV10 single point with electric field gradients (16 atoms, 80 k-points): 19 s on 16 vCPUs (Intel Xeon).", "r²SCAN+rVV10 single point (16 atoms, 80 k-points): 15 s on 16 vCPUs (AMD EPYC).", "Together these used 9.1 vCPU-minutes."]}}